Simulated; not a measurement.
{"formula": "Co2Sn5", "space_group": "C2/c", "property": "optical response and colour of a metal", "method": {"name": "r²SCAN", "program": "dft", "known_error": "In our tests on 21 metals, its reflectance near 633 nm missed the measured one by 4 percentage points in the median, but by 19 to 28 in copper, TiN and AuAl₂, and in an earlier test by 38 in VN."}, "notes": ["The spectrum is that of independent particles, without local fields or spin–orbit coupling. The free electrons' damping isn't calculated, but taken as 0.1 eV. The transitions between bands are smeared by 0.1 eV, and their lifetimes, which would smooth peaks and dips, are left out.", "A reflectance is a flat surface's at normal incidence, and the colour is that of its mirror reflection in daylight. They and ε are means over polarisations. The film is free-standing and has that mean ε, and the sunlight is AM1.5G. The sphere is far smaller than the wavelength, and a value for a range is a mean over photon energy. The dip is the lowest clear local minimum from 390 to 750 nm, and its place is only rough.", "The lowest plasmon is taken as the first energy at which ε₁ rises through zero with an ε₂ under 2, or under 5 if that zero is sharp. The strongest peak of energy loss can lie far higher. Over 8 eV ε₁ often grazes zero, so the plasmon can be many eV wide, and another zero could have counted. Its energy hasn't been tested against measurement.", "The remaining notes are on the crystal's structure and ground state.", "r²SCAN puts the magnetic metals Cr, Fe and Co too low in energy beside many of their compounds, so one that has been made can seem unstable, most of all where that element is among its competing phases. r²SCAN puts grey tin, the reference for Sn, about 0.1 eV per atom too far below white tin, the metal (against the real difference in Mehl et al., arXiv:2010.07168). So a metal's formation energy can be about 0.1 eV too high for each Sn atom, as our fit to measured intermetallics also finds, with a wide scatter. That changes its energy above the hull only where elemental Sn is a competing phase."], "structure": {"cell": {"a": 13.711, "b": 6.498, "c": 6.428, "beta": 102.79}, "sites": [["Co", "8f", 0.111, 0.2328, 0.0988], ["Sn", "4e", 0, 0.94, 0.25], ["Sn", "8f", 0.0894, 0.3923, 0.4528], ["Sn", "8f", 0.2124, 0.1087, 0.7913]], "relaxed_in": "r²SCAN", "starting_structure": "a calculated one from the Alexandria database"}, "values": {"unscreened_plasma_energy_of_free_electrons_eV": 3.44, "least_unscreened_plasma_energy_over_polarisations_eV": 3.13, "polarisation_of_plasmon_and_onset": "in the direction in which the crystal conducts best", "lowest_plasmon_eV": 15.05, "interband_onset_eV": null, "reflectance_percent": {"450 nm": 59, "550 nm": 58, "633 nm": 57, "650 nm": 56}, "permittivity_at_633_nm": {"ε1": 9.1, "ε2": 30}, "dip_in_reflectance": {"wavelength_nm": 680, "reflectance_percent": 56}, "interband_ε2": {"0.5 eV": 55, "0.75 eV": 39, "1 eV": 36, "1.25 eV": 31, "1.5 eV": 31, "2 eV": 30, "3 eV": 31, "5 eV": 7.5}, "colour_CIELAB": {"L*": 81, "a*": 0, "b*": -1, "C*": 2}, "sunlight_absorbed_by_an_opaque_piece_percent": 40, "daylight_through_a_10_nm_film_percent": 13, "width_of_hyperbolic_range_eV": 0.0, "absorption_of_a_small_sphere_in_water_um2_per_um3": {"400 to 700 nm": 8.1, "700 to 1350 nm": 3.9}, "mean_interband_ε2_from_800_to_2500_nm": 36}, "ground_state": {"method": "r²SCAN", "program": "dft", "energy_above_hull_meV_per_atom": 179, "magnetic_order": "none"}, "notes_on_the_results": {"notes": ["The free electrons' plasma energy is 3.44 eV (4.0 at 14° from a, 3.1 along b and 3.1 at 27° from c). The plasmon is given for light polarised in the direction in which the crystal conducts best. That polarisation's ε₁ first rises through zero at 1.31 eV, but with an ε₂ of 29 that is too damped to count as a plasmon. The lowest zero that is sharp, or has little loss, is the plasmon at 15.05 eV.", "For light polarised in the direction in which the crystal conducts best, the ε₂ of the transitions between bands is already over 1 at 0.3 eV, the lowest energy that is looked at, so no onset is given. A clear window, in which it stays under 1 just above the plasmon, is looked for only where the plasmon lies under 5 eV.", "At 633 nm, depending on the polarisation, the reflectance runs from 55 to 58%, a contrast of 4 points by the unrounded values.", "The absorption of a small sphere of it in water has no strong, clear peak between 0.5 and 5 eV, but rises to 48 μm² per μm³ by 5 eV. The sphere's plasmon needs ε₁ near −3.5 and a small ε₂.", "From 0.61 eV to 1.32 eV, ε₁ is negative for one polarisation and positive for another, and that is the widest of several such stretches. But to count as hyperbolic it has to be larger in size than ε₂ in both, and no such range is 0.05 eV wide. Within that stretch it comes nearest at 0.76 eV, where ε is −16 + 49i at 21° from a and 13 + 41i at 34° from c."]}, "run_times": {"this_property": ["r²SCAN single point with independent-particle optics (14 atoms, 240 k-points, 120-point k-mesh for the optics, 206 bands, k·p interpolation between the k-points): 70 s on 16 vCPUs (AMD EPYC)."]}}